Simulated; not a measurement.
{"formula": "EuAgP4O12", "space_group": "P2_1/c", "property": "Bader charges", "method": {"name": "r²SCAN, with Bader's analysis of the density", "program": "our DFT code", "known_error": "In our tests on over 100 crystals, our DFT code's and VASP's mean charges of an element differed by 0.01 e in the median, and by about 0.3 e at most, in perchlorates, where our DFT code's match a calculation with all the electrons."}, "notes": ["Sites are numbered by element in the order of the structure's list, and are given only where an element's atoms differ by 0.05 e or more.", "A Bader charge is not an oxidation state: in a salt it's usually smaller, and in an alloy it also counts how the atoms share the space.", "Our own script averages the atoms' charges, and gives any maximum of the density on a bond between two like atoms of a non-metal or metalloid to those atoms.", "The remaining notes are on the crystal's structure and ground state.", "r²SCAN puts Eu's filled 4f levels too high, which narrows the gap of a compound of divalent Eu or closes it, and its volume can be 5% too small. It also binds trivalent Eu too weakly, by about 0.6 eV for each Eu atom beyond its usual error, in our test against measurement.", "Beside the open 4f shell of trivalent Ce, Eu or Yb, the gap in r²SCAN usually opens at the 4f levels, and was 4 to 8 times too narrow in our tests on five oxides.", "r²SCAN can choose the wrong magnetic order, or give one to a crystal that really has none."], "caution": "The crystal's structure or ground state is in some doubt; see the notes after the results.", "structure": {"cell": {"a": 7.245, "b": 13.119, "c": 12.327, "beta": 126.63}, "sites": [["Ag", "4e", 0.0667, 0.2233, 0.0652], ["Eu", "4e", 0.4908, 0.2173, 0.9772], ["P", "4e", 0.0322, 0.5898, 0.7992], ["P", "4e", 0.0476, 0.6273, 0.1962], ["P", "4e", 0.3609, 0.6145, 0.7375], ["P", "4e", 0.5015, 0.6006, 0.2543], ["O", "4e", 0.0856, 0.0216, 0.3655], ["O", "4e", 0.114, 0.2107, 0.3916], ["O", "4e", 0.1241, 0.5801, 0.7095], ["O", "4e", 0.1653, 0.6309, 0.3445], ["O", "4e", 0.1772, 0.662, 0.9143], ["O", "4e", 0.2201, 0.108, 0.794], ["O", "4e", 0.2331, 0.6236, 0.1653], ["O", "4e", 0.3041, 0.6441, 0.6039], ["O", "4e", 0.387, 0.1062, 0.0974], ["O", "4e", 0.3971, 0.1663, 0.2977], ["O", "4e", 0.482, 0.6899, 0.849], ["O", "4e", 0.49, 0.0133, 0.7063]], "relaxed_in": "r²SCAN", "starting_structure": "a measured one from the Crystallography Open Database"}, "values": {"mean_charges_e": {"Ag": 0.8, "Eu": 2.28, "P": 3.88, "O": -1.55}, "charges_of_unlike_sites_e": {"O1": -1.6, "O2": -1.52, "O3": -1.6, "O4": -1.53, "O5": -1.51, "O6": -1.53, "O7": -1.61, "O8": -1.51, "O9": -1.51, "O10": -1.52, "O11": -1.54, "O12": -1.61}, "mean_basin_volumes_Å3": {"Ag": 19.3, "Eu": 15.0, "P": 2.8, "O": 15.4}}, "ground_state": {"method": "r²SCAN", "program": "our DFT code", "energy_above_hull_meV_per_atom": 0, "magnetic_order": "ferromagnetic", "kind_of_order_is_decided_in_this_method": false}, "notes_on_the_results": {"notes": ["The basins leave out 2% of the cell, where the density is under 0.001 electrons per bohr³.", "The remaining notes are on the crystal's structure and ground state.", "Its Eu has a moment of about 6 μB, which marks it as trivalent, or nearly so. The real trivalent ion has no moment in its ground state, since its orbital moment, which is left out here, cancels its spin. r²SCAN also puts its one empty majority-spin 4f level at or just above the Fermi level, which closes any real gap or makes it far too narrow.", "The magnetic order is undecided, since the lowest states are too close to rank with confidence."]}, "run_times": {"this_property": ["Our DFT code, r²SCAN single point with Bader charges (72 atoms, 96 k-points, spin-polarised): 13 min on 16 vCPUs (AMD EPYC)."]}}